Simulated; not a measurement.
{"formula": "B4C", "space_group": "Cm", "property": "the electronic and static permittivities, Born charges and optical vibrations at Γ", "method": {"name": "the dielectric response, starting from the crystal as relaxed in PBE", "program": "our DFT code", "run_in": "PBE", "as_run": ["Our DFT code calculated the response to a field and the vibrations at Γ by perturbation theory in PBE, for the relaxed crystal."], "by_quantity": ["birefringence: PBE, of the electrons alone, at long wavelengths; in size", "refractive index: PBE, of the electrons alone, at long wavelengths"], "in_general": "Perturbation theory gives the electronic permittivity and, except in most magnets, the Born charges. Where it can't take the ground state's functional, another stands in. Harmonic vibrations give the ions' part. Against measurements, r²SCAN's electronic permittivity was typically 5% off (HSE06's 2%), at worst 31% high or 66% low, and the top frequency 3%. Across 120 crystals, r²SCAN's static permittivity was typically 4% off below 20, and 21% above. Our DFT code gives the electrons' response and force constants. A repeat uses VASP. Our own scripts take slopes where runs give only forces or Berry phases, impose symmetry and sum rules, find the modes, and apply Gonze and Lee's formulas.", "caveats": ["Real boron carbide has mostly B₁₁C icosahedra and C–B–C chains, and is rhombohedral because the C takes different places in different icosahedra. In this ordered monoclinic model it always takes the same."]}, "notes": ["Our DFT code calculated the response to a field and the vibrations at Γ by perturbation theory in PBE, for the relaxed crystal."], "values": {"electronic_permittivity": 7.03, "static_permittivity": 8.2, "refractive_index": 2.651, "birefringence": 0.042, "lowest_optical_vibration_at_Γ_in_cm⁻¹": 365, "highest_vibration_at_Γ_without_the_longitudinal_shift_in_cm⁻¹": 1584, "highest_vibration_at_Γ_with_the_longitudinal_shift_in_cm⁻¹": 1614}, "structure": {"cell": {"a": 8.776, "b": 5.605, "c": 5.055, "beta": 118.82}, "sites": [["B", "2a", 0, 0, 0], ["B", "2a", 0.1851, 0, 0.6568], ["B", "2a", 0.3831, 0, 0.6309], ["B", "2a", 0.6936, 0, 0.8079], ["B", "4b", 0.0247, 0.1624, 0.324], ["B", "4b", 0.1325, 0.2566, 0.1183], ["B", "4b", 0.2507, 0.2542, 0.5139], ["B", "4b", 0.3564, 0.161, 0.3038], ["C", "2a", 0.1964, 0, 0.9943], ["C", "2a", 0.5724, 0, 0.9232], ["C", "2a", 0.8178, 0, 0.7005]], "relaxed_in": "PBE", "starting_structure": "a calculated one from the Materials Project"}, "notes_on_the_results": {"notes": ["Electronic permittivity ε∞, with the ions held: 7.07 along b, and from 6.90 to 7.12 in the plane of a and c, with a mean of 7.03. Well below the gap and above the vibrations, the mean gives a refractive index of 2.651, and the birefringence is 0.042.", "Born charges in e, as means over directions, with their range over an element's sites: B −0.20 to +2.42, C −1.85 to −0.68.", "Static permittivity, with the ions free and the cell held: 8.58 along b, and from 7.52 to 8.42 in the plane of a and c, with a mean of 8.17. Of the 1.14 that the ions add to the mean, 0.30 comes from the vibration at 365 cm⁻¹ (kinetic energy 94% B) and 0.30 from that at 400 cm⁻¹ (98% B). The polar vibrations' mean frequency, weighted by what each adds and taken over inverse squares, is 486 cm⁻¹.", "Optical vibrations at Γ, without the longitudinal shift, run from 365 to 1584 cm⁻¹, and number 42. The lowest one's kinetic energy is 94% B, and the highest one's 64% B and 36% C. With the field that a long polar wave brings, the highest frequency in any direction is 1614 cm⁻¹."]}, "run_times": {"this_calculation": ["Our DFT code, PBE DFPT Γ-point phonons, permittivity and Born charges with their ground state (15 atoms, 80 k-points, 96-point k-mesh for the field's response in a reduced basis): 81 s on 16 vCPUs (Intel Xeon)."]}}